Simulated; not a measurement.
{"formula": "BaSn2O3", "space_group": "Imma", "property": "effective masses", "method": {"name": "r²SCAN without spin–orbit coupling or phonons, as the bare bands' conductivity masses, averaged over each edge's carriers at 300 K", "program": "The DFT code and BoltzTraP2 26.3.1", "known_error": "In our tests against HSE06 with spin–orbit coupling, r²SCAN's mean masses were 8% off for the electrons of 12 semiconductors and 13% off for the holes of nine, which were mostly too light."}, "notes": ["A carrier's mass is the harmonic mean over directions.", "The distance to the next band is the least at one k-point, among the states within 0.1 eV of the edge.", "Coordinates of k are in the reciprocal axes of the conventional cell."], "caution": "The crystal's structure or ground state is in some doubt; see the notes after the results.", "values": {"electron_mass_mₑ": 0.34, "electron_masses_by_direction_mₑ": {"along a": 0.16, "along c": 0.43, "along b": 7.3}, "electron_density_of_states_mass_mₑ": 0.81, "effective_density_of_conduction_states_at_300_K_per_cm3": 1.8e+19, "conduction_bottom_at": "Γ", "distance_to_the_next_conduction_band_eV": 0.61, "hole_mass_mₑ": 0.46, "hole_masses_by_direction_mₑ": {"along b": 0.3, "along a": 0.4, "along c": 1.5}, "hole_density_of_states_mass_mₑ": 0.84, "effective_density_of_valence_states_at_300_K_per_cm3": 1.9e+19, "valence_top_at": "near k = (0, 0, 0.42)", "distance_to_the_next_valence_band_eV": 0.99}, "structure": {"cell": {"a": 6.203, "b": 8.119, "c": 10.253}, "sites": [["Ba", "4e", 0, 0.25, 0.0459], ["Sn", "8h", 0, 0.0013, 0.6543], ["O", "4e", 0, 0.25, 0.3143], ["O", "8f", 0.2789, 0, 0]], "relaxed_in": "r²SCAN", "starting_structure": "a calculated one from the Open Quantum Materials Database"}, "ground_state": {"method": "r²SCAN", "program": "dft", "energy_above_hull_meV_per_atom": 98, "magnetic_order": "none"}, "notes_on_the_results": {"notes": ["The remaining notes are on the crystal's structure and ground state.", "Another structure of this formula, one from OQMD in space group C2/c, lies 15 meV per atom below the crystal.", "At its size, the gap in r²SCAN is typically 20 to 40% too narrow, by our tests, and can be under half the real one."]}, "run_times": {"this_property": ["r²SCAN single point with band energies, 2 runs (12 atoms, 96 k-points): 10 s (bands at 1 k-point) and 18 s (bands at 48 k-points) on 4 vCPUs (AMD EPYC).", "r²SCAN single point with band energies, 5 runs (12 atoms, 96 k-points): from 13 s (bands at 257 k-points) to 20 s (bands at 182 k-points) on 16 vCPUs (AMD EPYC), summing to 79 s.", "BoltzTraP2, band interpolation and Boltzmann transport (12 atoms, 2 bands, 707 irreducible k-points): 36 s on 4 vCPUs (Intel Xeon).", "Together these used 25 vCPU-minutes."]}}